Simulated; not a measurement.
{"formula": "Ba5Y8Mn4O21", "space_group": "I4/m", "property": "core-level binding energy in X-ray photoemission", "of": {"line": "O 1s"}, "method": {"name": "r²SCAN+U (U = 1.7 eV on Mn) without the valence electrons' spin–orbit coupling, with a core electron taken out of one atom in a supercell of 76 atoms, and the valence electrons relaxed (ΔSCF)", "program": "dft", "known_error": "We have set no line with a U against a measurement. Without one, r²SCAN's own energies in crystals with a gap were usually too high, by up to 1.3 eV for a 1s line and 3.8 for others."}, "notes": ["The spins were started in the crystal's antiferromagnetic order.", "Counted from the valence band's top, an energy tells as much of that top as of the atom's charge, and a spectrum that is counted from the Fermi level would lie higher.", "The sites of O are numbered as the structure lists them, and a value without a site is the mean over its atoms.", "The energies are the calculation's own, with no measured line to set their scale. In the supercell, the DFT code's search for a lower state of the electrons was off. Satellites, vibrations and surfaces are left out.", "The remaining notes are on the crystal's structure and ground state.", "In our tests on oxides of divalent Mn or Ni, the gap in r²SCAN with a U was mostly too narrow, by up to 1.8 eV.", "r²SCAN+U can choose the wrong magnetic order, or give one to a crystal that really has none."], "caution": "The crystal's structure or ground state is in some doubt; see the notes after the results.", "structure": {"cell": {"a": 13.876, "c": 5.751}, "sites": [["Ba", "2a", 0, 0, 0], ["Ba", "8h", 0.139, 0.4657, 0], ["Y", "8h", 0.1696, 0.7519, 0], ["Y", "8h", 0.3582, 0.5889, 0], ["Mn", "8h", 0.0402, 0.2492, 0], ["O", "2b", 0, 0, 0.5], ["O", "8h", 0.038, 0.6269, 0], ["O", "16i", 0.0485, 0.8222, 0.2511], ["O", "16i", 0.1489, 0.2574, 0.2507]], "relaxed_in": "r²SCAN+U (U = 1.7 eV on Mn)", "starting_structure": "a calculated one from the Materials Project"}, "values": {"binding_energy_from_the_valence_band_top_eV": 529.19, "binding_energy_from_the_valence_band_top_by_site_eV": {"O1": 529.18, "O2": 528.92, "O3": 529.17, "O4": 529.36}, "counted_from": "the valence band's top"}, "ground_state": {"method": "r²SCAN+U", "program": "dft", "energy_above_hull_meV_per_atom": 0, "magnetic_order": "antiferromagnetic"}, "notes_on_the_results": {"notes": ["The same calculation in plain r²SCAN gives a mean of 529.70 eV.", "The hole leaves the supercell charged. The DFT code adds 0.43 eV for its periodic images, with the electrons' permittivity of 4.6 to 4.7 that it gives in PBEsol+U.", "The remaining notes are on the crystal's structure and ground state.", "In rougher runs, whose k-points may differ, another magnetic order lies only 2.0 meV per Mn above the one that is given, and has a gap in r²SCAN+U that is about 0.3 eV narrower."]}, "run_times": {"this_property": ["r²SCAN+U single point (76 atoms, 6 k-points, spin-polarised): 27 s on 16 vCPUs (AMD EPYC).", "PBEsol+U DFPT permittivity and Born charges with their ground state (76 atoms, 18 k-points, further k-points of its own for the field's response, spin-polarised): 13 min on 16 vCPUs (AMD EPYC).", "pydefect, image-charge correction: 3 s on 4 vCPUs (AMD EPYC).", "r²SCAN+U ΔSCF core-level binding energy from a ground state and a core-hole run, 4 runs (76 atoms, 6 k-points, spin-polarised): 2.5 to 3.3 min each on 16 vCPUs (AMD EPYC), summing to 12 min.", "r²SCAN single point (76 atoms, 6 k-points, spin-polarised): 20 s on 16 vCPUs (AMD EPYC).", "r²SCAN ΔSCF core-level binding energy from a ground state and a core-hole run, 4 runs (76 atoms, 6 k-points, spin-polarised): 2.7 to 3.1 min each on 16 vCPUs (AMD EPYC), summing to 11 min.", "Together these used 9.9 vCPU-hours."]}}